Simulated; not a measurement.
{"formula": "Bi2MgO5", "space_group": "Pbca", "property": "point defect", "of": {"defect": "Mg vacancy"}, "method": {"name": "HSE06 supercell at one k-point, with the atoms held where r²SCAN left them after a search in PBEsol, and corrected for its size", "program": "VASP 6.6.1, with our DFT code for the band gap and the permittivities, and pydefect 0.10.1 for the correction"}, "notes": ["Charges from +4 to −2 were calculated, in a supercell of 128 atoms whose images lie 11.0 Å apart. There, at one mean-value k-point, away from Γ, VASP relaxed 25 defect structures with PBEsol, and then, with r²SCAN, the best at each charge that the defect held. A relaxation stops, often at its first step in the second functional, once it is predicted to gain under 4 meV more in the first or 8 meV in the second, and that gain is counted. One that runs out of steps may have up to 50 meV left. The size correction (after Kumagai and Oba) uses a static permittivity of 16 to 22 by axis.", "VASP then ran HSE06 on seven of the defect's structures and on the perfect cell, with the atoms held. Those are the states that were stable in r²SCAN or might become so, and the hybrid hasn't tested any other charge. The valence-band top is the perfect cell's highest level, moved by r²SCAN's step from its k-point to the true top, and the gap of 1.7 eV is HSE06's by our DFT code. These values leave out spin–orbit coupling, which hardly changes the ground state's gap.", "Each charge's spin was chosen at a k-point that splits degenerate levels, and in PBEsol unless another came close there, so a higher one may be the true one. Only the nearest neighbours are listed, so longer bonds may be left out."], "caution": "Some of these results are doubtful; see the notes after them.", "values": {"host_band_gap_eV": 1.66, "stable_charges": [3, 2, -2], "further_charges_may_be_stable": true, "transition_levels": [{"charges": "+3/+2", "above_valence_band_eV": 0.89, "below_conduction_band_eV": 0.77}, {"charges": "+2/-2", "above_valence_band_eV": 0.93, "below_conduction_band_eV": 0.74}]}, "structure": {"cell": {"a": 5.506, "b": 16.031, "c": 10.122}, "sites": [["Bi", "8c", 0.1134, 0.2478, 0.137], ["Bi", "8c", 0.1042, 0.0648, 0.8834], ["Mg", "8c", -0.053, 0.5987, 0.1438], ["O", "8c", 0.0262, 0.6797, 0.6889], ["O", "8c", 0.1049, 0.5119, 0.7694], ["O", "8c", 0.1806, 0.6353, 0.0058], ["O", "8c", 0.1871, 0.5512, 0.4811], ["O", "8c", 0.3197, 0.1699, 0.2714]], "relaxed_in": "r²SCAN", "starting_structure": "a calculated one from the Materials Project"}, "ground_state": {"method": "r²SCAN", "program": "our DFT code", "energy_above_hull_meV_per_atom": 34, "magnetic_order": "none"}, "notes_on_the_results": {"notes": ["As the Fermi level rises through the gap, the defect's charge goes from +3 to +2, then −2. (+3/+2) lies 0.89 eV above the valence-band top and 0.77 eV below the conduction-band bottom. (+2/−2) lies 0.93 eV above the valence-band top and 0.74 eV below the conduction-band bottom. It takes more than one electron at once (negative U), and there the charge +1 lies 0.26 eV higher, 0 lies 0.03 eV higher and −1 lies 0.12 eV higher.", "Counting from the valence-band top, the study from r²SCAN's energies, in the same gap, has (+3/0) at 0.87 eV; (0/−2) at 1.09 eV.", "At a charge of −2, its 5 nearest O (at first 1.99 to 2.15 Å away) move by 0.1 to 0.4 Å outwards. At a charge of +2, with two unpaired electrons and 47% of the atoms' spin on two O, one O atom nearby moves 1.8 Å, and then has 1 O at 1.28 Å, while one other O atom moves 1.1 Å towards the site, and 6 atoms have between them formed 1 O–O bond of 1.28 Å and 2 Bi–O bonds of 2.27 to 2.53 Å. At a charge of +3, with one unpaired electron and 90% of the atoms' spin on two O, one O atom nearby moves 1.8 Å, and then has 1 O at 1.29 Å, while one other O atom moves 1.1 Å towards the site, and 4 atoms have between them formed 1 O–O bond of 1.29 Å and 1 Bi–O bond of 2.27 Å.", "At a charge of +3, HSE06 leaves a force of 1.0 eV/Å, net of any in the perfect cell, on an atom, so that state might gain up to some tenths of an eV by relaxing.", "The study in r²SCAN has these doubts, which the hybrid hasn't tested. Two or more of the vacancy's holes can bond the anions around it in many ways, and the search began from few of those. In our tests on cations' vacancies a wider one lowered some states by over 1 eV, and changed the stable charges of 25 of 38, mostly by adding a positive one low in the gap. So at the charges that hold that many holes the energy may be too high, and a stable charge or a level may be missing or wrong.", "The remaining notes are on the crystal's structure and ground state.", "The crystal's relaxation moved far from the starting structure.", "At its size, the gap in r²SCAN is typically 20 to 40% too narrow, by our tests, and can be under half the real one."], "on_the_method": {"known_error": "This sort of defect wasn't checked systematically, but donors' levels deeper than 0.1 eV were 0.3 eV from measured ones on average, and anion vacancies' 0.5 eV."}}, "run_times": {"this_property": ["Our DFT code, r²SCAN single point (64 atoms, 12 k-points): 30 s on 4 vCPUs (Intel Xeon Platinum 8488C).", "Our DFT code, HSE06 single point with band energies (64 atoms, 8 k-points, bands at 1 k-point): 5.0 min on 32 vCPUs (AMD EPYC).", "Our DFT code, r²SCAN single point with band energies (64 atoms, 30 k-points, bands at 4 k-points): 49 s on 4 vCPUs (Intel Xeon 6975P-C).", "Our DFT code, r²SCAN DFPT Γ-point phonons, permittivity and Born charges with their ground state (64 atoms, 30 k-points, further k-points of its own for the field's response): 24 min on 16 vCPUs (AMD EPYC).", "pydefect, finite-size charge corrections, 34 runs: 2 to 4 s each on 4 vCPUs, summing to 87 s.", "Its runs, timed or not, include those on the perfect crystal, and the semilocal search for the defect's structures."]}}